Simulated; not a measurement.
{"material": "amorphous SiO₂/largely crystalline HfO₂ with an oxide layer of 50% Ba and 50% Mg, at 10.9×10¹⁴ cations/cm²", "family": "thinner and thicker dipole layers between amorphous silica and largely crystalline hafnia", "design": {"dopant": "Ba", "codopant": "Mg", "share": 50, "cations": 12}, "added_cations_1e14_per_cm2": {"Ba": 5.44, "Mg": 5.44}, "method": "Learned potentials made this structure. NEP89 quenched the two films, and PET-MAD relaxed them, and then, with every mass set to 25 u, melted the middle of the stack at 5000 K, held it at 3200 K for 4.5 ps, cooled it to 1400 K in 9 ps and then to 100 K, and relaxed it. r²SCAN at 500 eV (PAW, Γ point, dipole correction) then relaxed it for up to 12 steps, towards 0.12 eV/Å. Atoms tagged 0 stayed where the potentials put them, and those tagged 2 moved as one body. The undoped stacks' and crystalline oxides' values were calculated beforehand in the DFT code, with the same PAW files. A threshold shift is the vacuum step of a blank, which is the same stack with a layer of HfO₂, less this stack's. The blank's layer has as many cations as this one. What HSE06 adds to the blank is taken from a blank with eight. No cell was tested for whether bonds still join the silica to the hafnia.", "check_against_measurements": "At this dose the method failed its check. With La, Al and Y, mean shifts from the blank were 0.37 V off, where predicting no shift gives 0.29, though the three came out in the measured order. From the stack with no layer, which wasn't the check's zero, they were 0.20 V off. The measured values were interpolated or scaled from other doses, and the other elements and quantities are unchecked at this one. No measured shift was compared for Ba. Measured with Mg alone, in other stacks: −0.2 V (Ritzenthaler et al., ICICDT 2015) and −0.5 V (Sato et al., VLSI Symposium 2008), both at unknown doses.", "limits": "There is no silicon channel, gate metal or fixed charge, and the layer was put at the interface by hand. The potentials have no explicit long-range electrostatics. PET-MAD's energies favour large dipoles more than r²SCAN's do, so it probably exaggerates differences between layers. The slab's free faces can set its gap. The melt's height is fixed by an assumed volume for each oxide, which the added thickness mostly repeats.", "note": "This is one small glass. Its step scatters from glass to glass by 0.6 to 1.2 V, depending on the layer, so only the mean of many is a prediction. A state's shares are as the DFT code divides it among the atoms, and another division would give other shares.", "zero_of_the_shifts": "The blank only adds HfO₂ to HfO₂, which should shift nothing, yet its vacuum step lies 0.41 ± 0.05 V from that of the stack with no layer, for an unknown cause. So the zero of these shifts is unsure by about that much, and those from the blank were mostly more negative than the measured ones.", "threshold_shift_of_all_cells_V": {"mean": -1.386, "standard_error": 0.094, "cells": 127, "mean_from_the_stack_with_no_layer": -0.976}, "r2SCAN": {"vacuum_step_hafnia_less_silica_eV": -1.741, "slab_gap_eV": 3.513, "highest_filled_state_shares": {"O": 0.95, "Si": 0.02, "Hf": 0.0, "Mg": 0.01, "Ba": 0.01}, "lowest_empty_state_shares": {"O": 0.39, "Si": 0.0, "Hf": 0.61, "Mg": 0.0, "Ba": 0.0}, "threshold_shift_V": -0.133, "largest_force_left_eV_per_angstrom": 0.071, "dopants": {"Ba": {"effective_coordination_number": 4.82, "oxygen_bond_angstrom": 2.695, "share_of_its_oxygens_on_Si": 0.85, "share_of_its_oxygens_on_Hf": 0.22}, "Mg": {"effective_coordination_number": 4.15, "oxygen_bond_angstrom": 2.036, "share_of_its_oxygens_on_Si": 0.43, "share_of_its_oxygens_on_Hf": 0.57}}, "Si_O_Si_bridges": 39, "oxygens_on_one_Si": 18, "O_O_bonds": 0}, "structure_from_the_learned_potentials": {"cell_angstrom": [10.5, 10.5, 30.0], "elements": "O O O O Si O O Si O Si O Si O O O O O Si Si O O Si Si Si O Si O O O Si O O O Si Si O O O Si O Si O O Si O Si O O Si O O O O O Si O O O O O O Si O Si Si O O O Si O O Si O O Hf O O O O O Hf O Hf Hf O O O Hf Hf O Hf Hf O O Hf Hf O O O O O O O O O Hf O O Hf Hf O O O O O O O Hf O O O Hf Hf Hf O Hf Hf O O O Hf O O O Hf O O O Hf O Hf O Hf O O O O Mg Ba Ba Ba O O O O Ba O Ba Mg Mg Mg Ba O O Mg O Mg O", "tags": "111010101100111010101010011111110101000001110000000000011001110011110001112212122212112122222111111122121221212212112121112111222212211221112122111111111111111111111111", "positions_angstrom": [[2.615, 5.525, 11.758], [7.778, 8.113, 9.885], [4.578, 9.643, 14.615], [5.884, 2.443, 5.631], [4.398, 0.635, 14.017], [0.564, 1.267, 5.546], [7.423, 1.865, 12.347], [8.22, 1.629, 8.432], [8.755, 5.748, 9.41], [5.688, 5.784, 14.209], [4.979, 0.571, 7.397], [3.121, 4.092, 7.814], [0.639, 6.759, 17.185], [0.476, 9.536, 9.797], [0.881, 4.63, 18.661], [8.508, 2.124, 5.392], [9.594, 0.786, 11.605], [9.2, 8.319, 6.009], [1.571, 8.538, 9.113], [8.0, 7.351, 5.403], [5.556, 0.755, 10.05], [5.835, 0.018, 8.65], [0.79, 5.137, 17.075], [1.862, 1.843, 8.909], [3.276, 1.653, 5.763], [4.397, 8.017, 9.107], [8.188, 2.171, 9.899], [3.089, 4.956, 9.2], [0.6, 4.762, 10.235], [2.004, 5.607, 10.31], [9.192, 3.724, 11.558], [1.527, 7.116, 9.898], [7.012, 6.582, 7.68], [9.603, 5.234, 10.736], [3.934, 6.487, 6.301], [3.107, 9.023, 9.396], [9.583, 1.3, 7.628], [5.411, 6.386, 5.607], [4.66, 1.943, 6.581], [0.157, 7.94, 5.359], [6.974, 6.236, 6.078], [1.586, 10.487, 12.008], [3.132, 1.64, 9.925], [8.697, 2.153, 11.404], [1.915, 0.639, 7.817], [9.534, 1.0, 6.025], [1.792, 3.168, 7.946], [2.84, 7.321, 5.442], [8.152, 7.243, 8.64], [7.395, 0.229, 8.243], [2.162, 9.77, 5.556], [4.149, 7.168, 7.743], [7.429, 4.682, 5.76], [3.195, 5.057, 6.526], [1.643, 8.293, 5.939], [8.172, 2.562, 14.708], [4.699, 7.227, 10.444], [9.048, 9.944, 5.758], [7.467, 2.858, 7.673], [9.47, 6.279, 11.939], [4.619, 2.926, 11.518], [4.426, 1.464, 10.98], [4.41, 3.12, 7.67], [1.981, 0.748, 6.172], [7.302, 1.435, 13.914], [0.659, 1.671, 9.966], [5.606, 8.964, 8.672], [5.723, 1.637, 14.392], [7.337, 3.072, 6.065], [9.196, 7.953, 7.612], [1.437, 8.235, 7.536], [0.524, 0.279, 10.901], [8.776, 6.407, 19.344], [3.72, 0.452, 19.954], [2.242, 0.659, 24.213], [0.49, 7.058, 24.637], [4.12, 3.534, 20.996], [2.246, 9.906, 22.628], [0.922, 1.978, 17.282], [5.743, 9.913, 22.625], [9.241, 0.66, 24.211], [5.742, 7.386, 22.826], [9.46, 9.971, 20.443], [5.742, 0.663, 24.209], [2.274, 8.394, 18.956], [7.218, 1.742, 17.146], [5.742, 2.136, 22.819], [9.9, 2.284, 15.857], [7.493, 8.5, 23.109], [7.493, 4.618, 24.582], [5.742, 5.912, 24.214], [0.494, 3.246, 23.111], [3.994, 4.617, 24.585], [3.176, 1.504, 14.562], [7.523, 7.96, 18.78], [0.368, 2.335, 19.132], [0.814, 0.475, 19.908], [3.663, 5.791, 19.865], [6.063, 1.366, 19.944], [10.025, 4.381, 16.358], [0.492, 4.616, 24.582], [9.243, 7.381, 22.816], [0.476, 8.692, 21.038], [7.495, 7.06, 24.636], [8.917, 1.203, 19.673], [7.493, 3.25, 23.108], [2.242, 7.378, 22.822], [9.425, 8.866, 18.81], [3.991, 8.498, 23.112], [9.401, 4.877, 20.424], [7.493, 9.868, 24.584], [0.491, 9.865, 24.579], [2.335, 2.828, 19.46], [2.242, 2.129, 22.821], [7.506, 9.08, 20.733], [5.596, 9.02, 18.876], [3.99, 7.058, 24.641], [5.643, 4.87, 20.465], [9.244, 2.132, 22.821], [9.718, 0.308, 16.144], [0.612, 6.0, 20.729], [2.103, 4.651, 20.448], [3.992, 3.249, 23.11], [4.182, 7.519, 18.926], [5.452, 4.645, 15.427], [2.229, 9.67, 20.496], [2.242, 5.909, 24.214], [5.742, 4.664, 22.627], [3.992, 1.809, 24.637], [3.994, 9.867, 24.586], [7.472, 2.452, 18.948], [7.491, 1.81, 24.634], [9.24, 9.909, 22.626], [6.354, 5.184, 12.88], [5.557, 10.056, 20.528], [9.243, 4.658, 22.624], [0.492, 1.807, 24.64], [4.301, 7.244, 17.019], [4.201, 2.27, 19.135], [6.072, 6.608, 19.546], [9.242, 5.912, 24.208], [2.182, 4.65, 16.326], [0.493, 8.495, 23.108], [2.245, 4.658, 22.629], [7.636, 10.412, 14.251], [7.238, 8.605, 16.939], [9.156, 3.547, 18.875], [0.243, 7.254, 19.148], [7.799, 8.42, 12.266], [8.751, 5.139, 14.127], [5.776, 4.859, 10.487], [4.331, 0.472, 12.326], [0.726, 2.605, 14.582], [5.76, 3.715, 18.836], [7.473, 3.912, 20.885], [1.128, 9.386, 16.616], [0.376, 3.384, 21.006], [3.168, 8.154, 12.41], [7.869, 10.336, 16.257], [2.425, 2.603, 16.039], [5.582, 8.196, 15.683], [2.05, 2.952, 12.521], [4.238, 6.555, 14.244], [4.089, 2.289, 17.188], [3.765, 5.68, 15.961], [4.036, 8.623, 21.01], [5.709, 2.782, 16.109], [6.765, 6.96, 14.648]]}, "structure_after_r2SCAN": {"cell_angstrom": [10.5, 10.5, 30.0], "elements": "O O O O Si O O Si O Si O Si O O O O O Si Si O O Si Si Si O Si O O O Si O O O Si Si O O O Si O Si O O Si O Si O O Si O O O O O Si O O O O O O Si O Si Si O O O Si O O Si O O Hf O O O O O Hf O Hf Hf O O O Hf Hf O Hf Hf O O Hf Hf O O O O O O O O O Hf O O Hf Hf O O O O O O O Hf O O O Hf Hf Hf O Hf Hf O O O Hf O O O Hf O O O Hf O Hf O Hf O O O O Mg Ba Ba Ba O O O O Ba O Ba Mg Mg Mg Ba O O Mg O Mg O", "tags": "111010101100111010101010011111110101000001110000000000011001110011110001112212122212112122222111111122121221212212112121112111222212211221112122111111111111111111111111", "positions_angstrom": [[2.581, 5.605, 11.737], [7.733, 8.091, 9.886], [4.566, 9.998, 14.645], [5.884, 2.443, 5.631], [4.396, 0.963, 14.01], [0.564, 1.267, 5.546], [7.406, 2.005, 12.274], [8.22, 1.629, 8.432], [8.781, 5.769, 9.366], [5.818, 6.185, 14.034], [4.979, 0.571, 7.397], [3.121, 4.092, 7.814], [0.862, 7.32, 16.972], [0.467, 9.579, 9.803], [1.066, 5.198, 18.474], [8.508, 2.124, 5.392], [9.585, 0.858, 11.623], [9.2, 8.319, 6.009], [1.564, 8.587, 9.098], [8.0, 7.351, 5.403], [5.559, 0.728, 10.069], [5.835, 0.018, 8.65], [0.961, 5.696, 16.885], [1.862, 1.843, 8.909], [3.276, 1.653, 5.763], [4.374, 8.053, 9.079], [8.244, 2.204, 9.878], [3.104, 4.981, 9.183], [0.64, 4.791, 10.151], [2.026, 5.664, 10.264], [9.228, 3.82, 11.509], [1.531, 7.17, 9.88], [7.012, 6.582, 7.68], [9.666, 5.296, 10.677], [3.934, 6.487, 6.301], [3.099, 9.084, 9.357], [9.583, 1.3, 7.628], [5.411, 6.386, 5.607], [4.66, 1.943, 6.581], [0.157, 7.94, 5.359], [6.974, 6.236, 6.078], [1.501, 10.439, 12.084], [3.145, 1.676, 9.908], [8.723, 2.256, 11.385], [1.915, 0.639, 7.817], [9.534, 1.0, 6.025], [1.792, 3.168, 7.946], [2.84, 7.321, 5.442], [8.152, 7.243, 8.64], [7.395, 0.229, 8.243], [2.162, 9.77, 5.556], [4.149, 7.168, 7.743], [7.429, 4.682, 5.76], [3.195, 5.057, 6.526], [1.643, 8.293, 5.939], [8.217, 2.881, 14.565], [4.638, 7.265, 10.419], [9.048, 9.944, 5.758], [7.467, 2.858, 7.673], [9.62, 6.402, 11.827], [4.741, 3.108, 11.283], [4.48, 1.612, 10.907], [4.41, 3.12, 7.67], [1.981, 0.748, 6.172], [7.293, 1.73, 13.868], [0.688, 1.685, 10.001], [5.607, 8.967, 8.65], [5.712, 1.998, 14.328], [7.337, 3.072, 6.065], [9.196, 7.953, 7.612], [1.437, 8.235, 7.536], [0.51, 0.305, 10.931], [8.974, 7.074, 19.159], [3.922, 1.117, 19.756], [2.436, 1.395, 24.019], [0.684, 7.793, 24.444], [4.306, 4.232, 20.809], [2.44, 10.642, 22.435], [1.045, 2.496, 17.132], [5.937, 10.649, 22.432], [9.436, 1.396, 24.017], [5.937, 8.122, 22.632], [9.662, 10.656, 20.261], [5.936, 1.399, 24.016], [2.497, 9.133, 18.691], [7.481, 2.304, 17.027], [5.936, 2.872, 22.626], [10.009, 2.748, 15.713], [7.688, 9.236, 22.915], [7.687, 5.353, 24.389], [5.936, 6.648, 24.02], [0.688, 3.981, 22.917], [4.188, 5.352, 24.392], [3.127, 1.758, 14.592], [7.719, 8.585, 18.654], [0.548, 3.008, 18.968], [1.001, 1.193, 19.844], [3.848, 6.451, 19.618], [6.261, 2.037, 19.795], [10.2, 4.898, 16.208], [0.687, 5.351, 24.389], [9.437, 8.117, 22.623], [0.678, 9.367, 20.835], [7.69, 7.796, 24.442], [9.129, 1.884, 19.483], [7.688, 3.985, 22.915], [2.437, 8.114, 22.629], [9.576, 9.568, 18.63], [4.186, 9.234, 22.919], [9.613, 5.566, 20.241], [7.687, 10.603, 24.39], [0.685, 10.601, 24.386], [2.535, 3.468, 19.279], [2.437, 2.864, 22.628], [7.694, 9.755, 20.584], [5.794, 9.696, 18.66], [4.185, 7.794, 24.447], [5.836, 5.536, 20.27], [9.438, 2.867, 22.628], [9.978, 0.773, 15.862], [0.838, 6.693, 20.459], [2.307, 5.321, 20.236], [4.186, 3.985, 22.917], [4.373, 8.187, 18.714], [5.709, 5.121, 15.329], [2.419, 10.352, 20.286], [2.436, 6.645, 24.021], [5.936, 5.4, 22.434], [4.186, 2.544, 24.443], [4.188, 10.602, 24.392], [7.67, 3.119, 18.794], [7.686, 2.546, 24.441], [9.434, 10.645, 22.432], [6.468, 5.5, 12.743], [5.753, 10.716, 20.327], [9.438, 5.394, 22.431], [0.687, 2.542, 24.447], [4.539, 7.768, 16.848], [4.395, 2.927, 18.968], [6.248, 7.295, 19.426], [9.436, 6.647, 24.015], [2.359, 5.164, 16.175], [0.688, 9.23, 22.914], [2.439, 5.393, 22.436], [7.595, 10.718, 14.279], [7.458, 9.039, 16.778], [9.329, 4.231, 18.724], [0.447, 7.965, 18.873], [7.994, 8.711, 12.19], [8.829, 5.468, 14.021], [5.929, 5.048, 10.358], [4.274, 0.788, 12.341], [0.782, 3.13, 14.409], [5.956, 4.378, 18.642], [7.66, 4.594, 20.716], [1.647, 10.115, 16.167], [0.577, 4.088, 20.828], [3.149, 8.222, 12.299], [8.172, 10.746, 16.177], [2.551, 3.149, 15.929], [5.852, 8.713, 15.534], [2.109, 3.11, 12.36], [4.326, 6.838, 14.068], [4.27, 2.855, 17.025], [3.994, 6.14, 15.881], [4.221, 9.308, 20.816], [5.924, 3.268, 15.973], [6.852, 7.438, 14.37]]}, "run_times": ["melt and quench of 2 cells with the learned potential PET-MAD, 64 runs (168 atoms): 2,081 to 5,093 s each on 4 vCPUs (AMD EPYC, Intel Xeon).", "r²SCAN relaxation, 127 runs (168 atoms): 87 to 958 s each on 16 vCPUs (AMD EPYC, Intel Xeon).", "HSE06 single point, 4 runs (168 atoms): 447 to 773 s each on 16 vCPUs (AMD EPYC, Intel Xeon)."]}